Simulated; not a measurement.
{"material": "amorphous Ge₁₀Sb₈Te₈₂", "nominal_atomic_percent": {"Ge": 10.0, "Sb": 8.0, "Te": 82.0}, "how_its_cells_were_made": "A learned potential (a NEP) cooled 6 melts of about 100 atoms (starting temperature 1200 K) at 0.7 K/ps, under 0.3 GPa, and another, PET-MAD, annealed them. VASP, in r²SCAN+rVV10 without spin, then relaxed each glass's atoms and volume at 0 K. The melts were cooled under a load, which was chosen to bring six trial glasses near their measured densities. So fast a quench leaves more disorder than a real glass has, and the composition may really crystallise or unmix.", "cell": "Number 4 of 6. One cell's values scatter about the glass's.", "atoms_in_the_cell": {"Ge": 10, "Sb": 8, "Te": 82}, "structure": {"method": "A learned potential's quench, last relaxed in r²SCAN+rVV10 by our DFT code.", "cubic_cell_side_angstrom": 15.281, "positions_angstrom": {"Ge": [[2.24, 3.52, 7.18], [2.88, 5.75, 10.13], [10.94, 13.25, 10.3], [0.35, 14.34, 14.68], [14.68, 7.86, 13.66], [12.43, 10.12, 11.93], [10.58, 5.65, 3.17], [10.58, 2.51, 9.01], [8.26, 2.34, 4.52], [10.81, 4.0, 7.02]], "Sb": [[13.35, 9.66, 8.31], [9.76, 5.03, 11.72], [2.04, 2.08, 1.45], [5.34, 11.26, 0.58], [14.12, 4.5, 0.02], [6.31, 9.72, 12.54], [3.88, 13.33, 8.01], [11.3, 2.12, 1.93]], "Te": [[0.33, 0.69, 7.44], [6.72, 12.72, 13.87], [10.53, 12.07, 3.77], [8.9, 7.55, 10.65], [6.54, 9.51, 7.78], [15.08, 4.5, 6.42], [12.69, 13.31, 6.52], [9.55, 7.59, 7.21], [2.68, 0.11, 4.71], [14.34, 5.03, 9.09], [8.8, 14.7, 10.81], [13.69, 8.02, 2.35], [8.43, 4.54, 6.03], [5.04, 1.56, 13.75], [9.51, 7.84, 4.36], [3.59, 5.38, 3.97], [10.86, 11.76, 8.07], [13.14, 14.73, 10.18], [0.57, 7.01, 0.55], [7.64, 14.05, 0.96], [8.92, 3.74, 2.19], [1.89, 12.17, 14.85], [14.98, 0.38, 1.57], [9.8, 0.08, 15.21], [15.14, 0.12, 4.71], [1.33, 3.54, 9.9], [1.08, 13.4, 8.19], [14.42, 11.18, 5.78], [13.28, 13.83, 13.63], [6.42, 6.51, 1.61], [6.04, 7.45, 10.85], [9.11, 14.6, 4.08], [8.13, 10.7, 9.78], [13.1, 9.77, 14.39], [0.82, 8.19, 8.35], [12.13, 7.98, 10.5], [6.23, 11.47, 4.03], [12.07, 6.3, 6.92], [2.81, 10.1, 8.74], [3.82, 5.87, 7.12], [12.11, 13.57, 0.86], [3.6, 14.28, 2.35], [10.34, 11.64, 12.26], [1.5, 12.09, 2.51], [1.19, 3.23, 14.25], [4.64, 13.2, 10.8], [6.16, 4.59, 8.28], [8.19, 10.53, 5.71], [1.07, 8.77, 11.85], [14.25, 11.34, 10.46], [8.32, 3.19, 10.13], [4.97, 4.18, 10.92], [6.64, 14.02, 5.25], [0.97, 3.99, 3.19], [7.96, 5.0, 13.89], [5.57, 2.68, 4.4], [2.65, 6.65, 12.67], [12.32, 9.49, 4.81], [7.11, 0.91, 7.5], [12.07, 1.8, 11.07], [5.93, 7.06, 4.26], [4.24, 0.89, 7.77], [4.21, 9.18, 14.37], [4.66, 1.29, 10.93], [10.23, 0.46, 7.44], [4.08, 5.09, 1.18], [2.89, 9.7, 2.78], [3.33, 10.04, 5.68], [11.85, 2.72, 14.56], [7.73, 2.21, 13.8], [10.09, 11.34, 1.12], [1.57, 0.42, 12.8], [7.43, 13.5, 8.73], [7.72, 9.6, 1.3], [5.62, 1.4, 2.02], [11.39, 7.07, 1.08], [13.43, 5.71, 12.84], [12.78, 4.19, 3.5], [1.1, 8.38, 5.45], [11.67, 2.11, 5.43], [8.54, 8.65, 14.06], [2.04, 13.0, 11.86]]}}, "density": {"method": "The volume that VASP's r²SCAN+rVV10 gave after the learned potential's quench.", "known_error": "It was about 4% under the measured density in 32 chalcogenide glasses and films.", "g_per_cm3": 5.66}, "thermal_conductivity": {"method": "Calculated by the harmonic theory of Allen and Feldman, in r²SCAN+rVV10 without spin, by our plane-wave PAW DFT code. That relaxed the cell's atoms again at its volume, to 0.003 eV/Å, and found its force constants by perturbation theory, at 300 eV and Γ. They were interpolated to 4×4×4 wavevectors. The long-ranged forces of the Born charges are left out in this cell, where the filled and empty levels at that k-point, which may be a defect's, lie within 0.5 eV, and the levels there are smeared by 0.05 eV. A mode's diffusivity sums its couplings to the others by the heat flux, and we gave that sum's delta function a Gaussian's standard deviation of 0.26 meV, which is four spacings of the lower half of the modes. The modes have Bose–Einstein statistics, and the structure is frozen at every temperature. Anharmonicity, the long free paths of sound waves, any electrons' heat and a film's interfaces are left out.", "known_error": "It usually reads low, and it failed its check on changes. For about 35 chalcogenide glasses and films at room temperature, it gave a median of about 0.75 of the measured value, and 0.6 to 1.15 for eight in ten. Most bulk selenides read about 0.7, as did Ge₂Sb₂Te₅, the best-measured film, while one laboratory's films and two Te-rich glasses mostly read high. It followed the changes among bulk Ge–Ga–Se glasses, but among like tellurides it did worse than assuming none. Other temperatures are unchecked, and many such glasses soften or crystallise below 600 K.", "cautions": ["Some of these results are doubtful; see the notes after them."], "at_300_k_w_per_m_k": 0.126, "along_x_y_and_z_at_300_k_w_per_m_k": [0.115, 0.124, 0.139], "by_temperature_w_per_m_k": {"100 K": 0.12, "150 K": 0.124, "200 K": 0.125, "250 K": 0.126, "300 K": 0.126, "400 K": 0.126, "500 K": 0.127, "600 K": 0.127}, "notes_on_the_results": {"cautions": ["In this cell, some interpolated modes away from Γ are imaginary, and are left out."]}}, "run_times": ["r²SCAN+rVV10 relaxation, perturbation theory and Allen–Feldman sums in our DFT code (100 atoms): 3,364 s on 16 vCPUs (AMD EPYC)."]}